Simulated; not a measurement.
{"formula": "Ba3ZrTa4O15", "space_group": "P4/mbm", "property": "relaxed structure and formation energy", "method": {"name": "r²SCAN", "program": "dft", "known_error": "On oxides and halides in our tests, it missed measured formation enthalpies by 0.07 eV per atom and volumes by 1% on average. Its competing phases and elements may have used any of our builds. Put on one zero, their energies agreed within 0.13 meV per atom in nine of ten, but about one magnetic run in fifty ended in another state."}, "notes": ["A learned potential took the relaxation's first steps, and DFT finished it. No distortion of lower symmetry was looked for, except any that an order of spins or orbitals brings, so the crystal may be unstable against one.", "The values with spin–orbit coupling rest on a further run, with no atom moved. All the others leave it out.", "The hull is built from a list of measured and predicted phases of these elements, in the same method. Most of those were relaxed by a learned potential and then loosely by DFT, which in a few left the potential's cell as it was.", "In our tests the cohesive energies of 22 transition metals missed by 0.4 eV per atom on average, and a compound carries its elements' errors in proportion.", "A label such as Ba1 counts that element's sites, in the structure's order.", "The formation energy is relative to bcc Ba, ω-Zr (lower in r²SCAN than its usual form), bcc Ta and O₂ molecules.", "The gap in r²SCAN is typically 20 to 30% too narrow, by our tests."], "structure": {"cell": {"a": 12.717, "c": 3.997}, "sites": [["Ba", "2a", 0, 0, 0], ["Ba", "4g", 0.1702, 0.6702, 0], ["Zr", "2c", 0, 0.5, 0.5], ["Ta", "8j", 0.0747, 0.2135, 0.5], ["O", "2d", 0, 0.5, 0], ["O", "4h", 0.2832, 0.7832, 0.5], ["O", "8i", 0.0822, 0.2044, 0], ["O", "8j", 0.0105, 0.6646, 0.5], ["O", "8j", 0.0659, 0.8617, 0.5]], "relaxed_in": "r²SCAN", "before_relaxation": {"source": "a calculated one from the Materials Project", "space_group": "P4bm", "cell": {"a": 12.829, "c": 4.061}, "sites": [["Ba", "2a", 0, 0, 0], ["Ba", "4c", 0.1692, 0.6692, 0.001], ["Zr", "2b", 0.5, 0, 0.5188], ["Ta", "8d", 0.0749, 0.2129, 0.4886], ["O", "2b", 0.5, 0, 0.0194], ["O", "4c", 0.2838, 0.7838, 0.5123], ["O", "8d", 0.0106, 0.6649, 0.5185], ["O", "8d", 0.0665, 0.8622, 0.5117], ["O", "8d", 0.0803, 0.2048, 0.013]]}}, "values": {"formation_energy_eV_per_atom": -3.334, "energy_above_hull_meV_per_atom": 21, "cohesive_energy_eV_per_atom": 7.08, "band_gap_eV": 2.75, "gap_is_direct": true, "least_direct_gap_eV": 2.75, "density_g_per_cm3": 7.54, "volume_Å3_per_atom": 14.05, "magnetic_order": "none", "formation_energy_with_spin_orbit_eV_per_atom": -3.331, "band_gap_with_spin_orbit_eV": 2.74, "least_direct_gap_with_spin_orbit_eV": 2.74, "dimensions_of_bonding": 3, "is_polar": false, "nearest_neighbours_Å": {"Ta–O": 1.89, "Zr–O": 2.0, "Ba–O": 2.79}, "neighbours": {"Ba1": "12 O (8 at 2.79 and 4 at 2.80 Å) [BaO₁₂ cuboctahedron]", "Ba2": "13 O at 2.85 to 3.42 Å [2 more O at 3.58 Å]", "Zr": "6 O (2 at 2.00 and 4 at 2.10 Å) [ZrO₆ octahedron, angles 83 to 97°]", "Ta": "6 O at 1.89 to 2.04 Å [TaO₆ octahedron, angles 83 to 99°]", "O1": "2 Zr at 2.00 Å (180° apart) and 2 Ba at 3.06 Å", "O2": "2 Ta at 2.01 Å (142° apart) and 2 Ba at 2.85 Å", "O3": "2 Ta at 2.00 Å (171° apart) and 2 Ba at 2.80 and 3.18 Å", "O4": "1 Ta at 1.89 Å, 1 Zr at 2.10 Å (Ta–O–Zr 141°) and 2 Ba at 2.85 Å", "O5": "2 Ta at 2.03 and 2.04 Å (175° apart) and 4 Ba (2 at 2.79 and 2 at 3.42 Å)"}, "shortest_distances_of_other_pairs_Å": {"Ba–Ta": 3.5, "Ba–Zr": 3.66, "Zr–Ta": 3.77, "Ta–Ta": 3.81, "Ba–Ba": 4.0, "Zr–Zr": 4.0}, "lowest_mixture_of_other_formulas": [{"formula": "BaTa2O6", "space_group": "Pbam", "share_of_atoms": 0.522, "formation_energy_eV_per_atom": -3.283, "structure_is_by_analogy": true}, {"formula": "Ba5Ta4O15", "space_group": "P-3m1", "share_of_atoms": 0.348, "formation_energy_eV_per_atom": -3.315, "structure_is_from": "the Materials Project"}, {"formula": "ZrO2", "space_group": "P2_1/c", "share_of_atoms": 0.13, "formation_energy_eV_per_atom": -3.742, "structure_is_from": "the Materials Project"}], "energy_above_that_mixture_meV_per_atom": 21}, "notes_on_the_results": {"notes": ["The crystal's relaxation began in space group P4bm with 46 atoms in the primitive cell, and ended within 0.03 Å of the higher symmetry of space group P4/mbm.", "Through its 12 O, Ba1 shares faces with 6 Ba and 8 Ta, and corners with 8 Ba. Through its 13 O, Ba2 shares faces with 4 Ba, 2 Zr and 4 Ta, edges with 4 Ta, and corners with 5 Ba. Through its 6 O, Zr shares faces with 4 Ba, and corners with 2 Zr (Zr–O–Zr 180°) and 4 Ta. Through its 6 O, Ta shares faces with 4 Ba, edges with 2 Ba, and corners with 1 Zr and 5 Ta (Ta–O–Ta 142 to 175°).", "No other structure of this formula was found to lie lower.", "No moments survive from a start with parallel spins.", "The band gap is direct, at a point near k = (0.17, 0.17, 0). The valence bands are as high at Γ, to within 0.01 eV. Here k is in the reciprocal axes of the conventional cell."]}, "run_times": {"relaxation_and_ground_state": ["The learned potential PET-MAD, first guess at the structure, which DFT may not use (46 atoms): 14 s on 4 vCPUs (AMD EPYC).", "r²SCAN single point (46 atoms, 16 k-points, spin-polarised): 4 s on one H100 GPU.", "r²SCAN single point (46 atoms, 12 k-points): 64 s on 4 vCPUs (AMD EPYC 7R43).", "r²SCAN relaxation (46 atoms, 16 k-points, 12 steps): 56 s on 16 vCPUs (AMD EPYC).", "r²SCAN relaxation (46 atoms, 90 k-points, 2 steps): 4 s on one H100 GPU.", "r²SCAN single point with band energies, 2 runs (46 atoms, 16 k-points): 45 s (bands at 11 k-points) and 2.5 min (bands at 40 k-points) on 4 vCPUs (Intel Xeon).", "r²SCAN+SOC single point with band energies (46 atoms, 12 k-points, bands at 12 k-points): 63 s on 16 vCPUs (AMD EPYC).", "Together these used 50 vCPU-minutes and 8 s of an H100."]}}